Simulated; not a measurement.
{"formula": "Mn2As", "space_group": "Pm", "property": "Bader charges", "method": {"name": "r²SCAN, with Bader's analysis of the density", "program": "our DFT code", "known_error": "In our tests on over 100 crystals, our DFT code's and VASP's mean charges of an element differed by 0.01 e in the median, and by about 0.3 e at most, in perchlorates, where our DFT code's match a calculation with all the electrons."}, "notes": ["Sites are numbered by element in the order of the structure's list, and are given only where an element's atoms differ by 0.05 e or more.", "A Bader charge is not an oxidation state: in a salt it's usually smaller, and in an alloy it also counts how the atoms share the space.", "Our own script averages the atoms' charges, and gives any maximum of the density on a bond between two like atoms of a non-metal or metalloid to those atoms.", "Electrons between the atoms, as in an electride, count as an atom's unless the density has a maximum there.", "The remaining notes are on the crystal's structure and ground state.", "r²SCAN can give a metal moments that are too large, or that the real one lacks, and can choose the wrong order.", "r²SCAN's large moments on Mn made several metals' volumes over 5% too large in our tests."], "caution": "The crystal's structure or ground state is in some doubt; see the notes after the results.", "values": {"mean_charges_e": {"Mn": 0.66, "As": -1.31}, "charges_of_unlike_sites_e": {"Mn1": 0.47, "Mn2": 0.54, "Mn3": 0.56, "Mn4": 0.81, "Mn5": 0.8, "Mn6": 0.76, "As1": -1.32, "As2": -1.25, "As3": -1.37}, "mean_basin_volumes_Å3": {"Mn": 12.5, "As": 20.9}}, "structure": {"cell": {"a": 6.475, "b": 3.769, "c": 6.492, "beta": 119.52}, "sites": [["Mn", "1a", 0, 0, 0], ["Mn", "1a", 0.237, 0, 0.7268], ["Mn", "1a", 0.4989, 0, 0.2386], ["Mn", "1b", 0.2468, 0.5, 0.4024], ["Mn", "1b", 0.6552, 0.5, 0.9811], ["Mn", "1b", 0.8378, 0.5, 0.5988], ["As", "1a", 0.5811, 0, 0.6513], ["As", "1a", 0.909, 0, 0.3224], ["As", "1b", 0.2496, 0.5, 0.9908]], "relaxed_in": "r²SCAN", "starting_structure": "a calculated one from the Materials Cloud three-dimensional crystals database, as copied in the data set Massive Atomic Diversity"}, "ground_state": {"method": "r²SCAN", "program": "our DFT code", "energy_above_hull_meV_per_atom": 40, "magnetic_order": "antiferromagnetic", "kind_of_order_is_decided_in_this_method": false}, "notes_on_the_results": {"notes": ["The remaining notes are on the crystal's structure and ground state.", "The crystal's relaxation began in space group P-62m with 9 atoms in the primitive cell, and didn't keep that symmetry.", "The crystal lies 40 meV per atom above another structure of this formula, a measured one (COD 9008324) in space group P4/nmm.", "The magnetic order is undecided, since the lowest states are too close to rank with confidence."]}, "run_times": {"this_property": ["Our DFT code, r²SCAN single point with Bader charges (18 atoms, 448 k-points, spin-polarised): 2.1 min on 16 vCPUs (AMD EPYC)."]}}